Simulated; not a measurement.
{"formula": "CoSF", "space_group": "P2/m", "property": "lattice thermal conductivity", "of": {"temperature_K": 600}, "method": {"name": "the phonons' Boltzmann equation with three-phonon, four-phonon and isotope scattering but none by spins, and wave-like tunnelling between branches, on forces from r²SCAN", "program": "The DFT code, phono3py 4.13 and FourPhonon 1.3, with our own scripts for the force constants", "known_error": "In our test of r²SCAN near 300 K on 7 crystals with such strongly damped phonons, it was typically a factor of 1.4 from the measured value, and mostly too low. None of those was a metal or a magnet, or held hydrogen."}, "notes": ["The crystal is taken as perfectly ordered, and any mixing of its elements on one kind of site, as in a solid solution, would usually lower the conductivity, and greatly if their masses differ widely.", "The conductivity is a mean over directions, for the perfect lattice as it is at 0 K, whether or not that survives to this temperature.", "The force constants were fitted to the forces in 118 randomly displaced supercells, with Born charges found by perturbation theory with PBEsol+U, on the crystal as relaxed in that, with a U of 3.32 eV on Co.", "The forces are those of the antiferromagnetic state that was calculated, at 0 K. Heat that the spins carry is left out, and so is their scattering of phonons. That scattering would lower the lattice's part, above all where the spins are disordered. In our test at 300 K, MnF₂, MnO and MnTe, and NiO and Fe₂O₃ with a U, came out at 0.7 to 1.4 times their measured conductivities, but Cr₂O₃ at 3.4 times.", "The strongest bonds set the cubic forces' share, which says little of a loosely held atom.", "The carriers' medians are weighted by the heat that each mode carries, and that of the free path needn't be the product of the other two. These medians follow whichever modes still carry the heat, so more scattering can raise them.", "The carriers' speed along a direction is only its part that way, and the figures that name no direction are of the mean.", "Branches are counted from the lowest at each wavevector.", "The phonons' mesh has 1,989 wavevectors, and a listed mode's share of the heat is that of all its equivalent wavevectors together. The modes nearest Γ also stand for the longer waves that the mesh misses, so their shares, and those of the lowest frequencies, depend on the mesh.", "Tunnelling between branches is in the conductivity, and is left out of the shares of the heat and of the medians.", "An element's sites are numbered in the order in which the structure lists them.", "The heat capacity and the diffusivity too are the vibrations' alone.", "Wavevectors q are in the reciprocal axes of the conventional cell.", "The remaining notes are on the crystal's structure and ground state.", "r²SCAN can choose the wrong magnetic order, or give one to a crystal that really has none."], "caution": "Some of these results are doubtful; see the notes after them.", "structure": {"cell": {"a": 4.422, "b": 3.245, "c": 5.65, "beta": 96.63}, "sites": [["Co", "1a", 0, 0, 0], ["Co", "1h", 0.5, 0.5, 0.5], ["S", "2m", 0.2066, 0, 0.6168], ["F", "2n", 0.2482, 0.5, 0.138]], "relaxed_in": "r²SCAN", "starting_structure": "a calculated one from the Open Quantum Materials Database"}, "values": {"conductivity_W_per_m_K": 4.0, "conductivity_by_axis_W_per_m_K": {"a": 3.6, "b": 6.1, "c": 2.2}, "isotopically_pure_conductivity_W_per_m_K": 4.0, "conductivity_in_100_nm_grains_W_per_m_K": 3.3, "conductivity_by_axis_within_one_100_nm_grain_W_per_m_K": {"a": 2.8, "b": 5.2, "c": 1.9}, "frequency_below_which_heat_is_carried_in_100_nm_grains_cm-1": {"50%": 106, "90%": 223}, "percent_of_heat_by_the_lowest_three_branches_in_100_nm_grains": 67, "lattice_thermal_diffusivity_mm2_per_s": 1.3, "isochoric_heat_capacity_MJ_per_m3_K": 2.98, "heat_carriers": {"median_free_path_nm": 7.5, "median_speed_km_per_s": 3.2, "median_lifetime_ps": 2.5, "percent_of_heat_capacity_that_carries_half_the_heat": 2.1}, "heat_carriers_along_the_best_direction": {"median_speed_km_per_s": 2.6, "median_lifetime_ps": 2.0, "percent_of_heat_capacity_that_carries_half_the_heat": 2.2}, "heat_carriers_along_the_worst_direction": {"median_speed_km_per_s": 2.0, "median_lifetime_ps": 2.8, "percent_of_heat_capacity_that_carries_half_the_heat": 0.78}, "frequency_below_which_heat_is_carried_cm-1": {"50%": 90, "90%": 211}, "percent_of_heat_by_frequency_cm-1": {"0 to 50": 24, "50 to 100": 32, "100 to 150": 22, "150 to 200": 11, "200 to 250": 5, "250 to 300": 3, "over 300": 4}, "percent_of_heat_by_branch": {"1": 17, "2": 28, "3": 28, "4": 8, "5": 6, "6": 3, "7 to 18": 11}, "modes_that_carry_the_most_heat": [{"branch": 3, "at": "q = (1/13, 0, 0)", "equivalent_wavevectors": 2, "frequency_cm-1": 36, "speed_km_per_s": 6.0, "lifetime_ps": 40, "percent_of_heat": 3.5}, {"branch": 3, "at": "q = (0, 1/17, 0)", "equivalent_wavevectors": 2, "frequency_cm-1": 42, "speed_km_per_s": 6.9, "lifetime_ps": 27, "percent_of_heat": 3.2}, {"branch": 3, "at": "q = (1/13, 1/17, 0)", "equivalent_wavevectors": 4, "frequency_cm-1": 54, "speed_km_per_s": 6.2, "lifetime_ps": 12, "percent_of_heat": 1.9}, {"branch": 2, "at": "q = (1/13, 1/17, 0)", "equivalent_wavevectors": 4, "frequency_cm-1": 31, "speed_km_per_s": 3.7, "lifetime_ps": 30, "percent_of_heat": 1.8}, {"branch": 1, "at": "q = (1/13, 0, 0)", "equivalent_wavevectors": 2, "frequency_cm-1": 21, "speed_km_per_s": 3.5, "lifetime_ps": 49, "percent_of_heat": 1.4}, {"branch": 2, "at": "q = (0, 1/17, 0)", "equivalent_wavevectors": 2, "frequency_cm-1": 21, "speed_km_per_s": 3.6, "lifetime_ps": 42, "percent_of_heat": 1.4}, {"branch": 3, "at": "q = (0, 1/17, 1/9)", "equivalent_wavevectors": 4, "frequency_cm-1": 51, "speed_km_per_s": 5.9, "lifetime_ps": 6.8, "percent_of_heat": 1.1}, {"branch": 3, "at": "q = (1/13, 1/17, −1/9)", "equivalent_wavevectors": 4, "frequency_cm-1": 61, "speed_km_per_s": 5.9, "lifetime_ps": 6.8, "percent_of_heat": 1.0}], "heat_capacity_weighted_anharmonic_linewidth_percent_of_frequency": 4.1, "that_linewidth_without_four_phonon_scattering_percent": 2.7, "cubic_forces_at_classical_thermal_displacements_percent_of_harmonic": 26, "four_phonon_percent_of_heat_carrying_phonons_scattering": 13, "tunnelling_percent_of_conductivity": 7}, "ground_state": {"method": "r²SCAN", "program": "dft", "energy_above_hull_meV_per_atom": 137, "magnetic_order": "antiferromagnetic"}, "notes_on_the_results": {"notes": ["The conductivity would be 16% higher without four-phonon scattering, and unchanged in the relaxation-time approximation.", "Our own correction for the longest sound waves, which phono3py's mesh samples poorly, gives 9% of the conductivity.", "The grains' walls are taken to scatter every phonon. The conductivity in grains includes 0.29 W/(m K) of tunnelling, which was calculated again with the walls' scattering added to the modes' widths. The values by axis within one grain include tunnelling.", "Tunnelling isn't calculated again for the mean values without four-phonon scattering and with one isotope of each element, but is held at 0.29 W/(m K).", "By the fitted force constants, the lowest optical mode at Γ is 122 cm⁻¹, moving the atoms mostly along b, with 70% of its kinetic energy on Co (42% on Co1 and 28% on Co2), 16% on S and 14% on F; and the lowest mode of the waves that double the cell, at q = (0, 0, 1/2), is 64 cm⁻¹, moving the atoms mostly along b, with 49% of its kinetic energy on Co (49% on Co2) and 45% on S. A mode can be low because its atoms are heavy, so these shares needn't show which atom is held most loosely.", "At 600 K its phonons are strongly damped. Heat then also shifts their frequencies, which is left out, and can change the value by a third or more.", "A separate calculation of its harmonic spectrum, by frozen waves, found no imaginary mode at its own wavevectors.", "The remaining notes are on the crystal's structure and ground state.", "Without a U, the gap in r²SCAN of a compound with moments on an open d shell can be several times too narrow."]}, "run_times": {"this_property": ["Drawing of randomly displaced supercells: 2 s on 4 vCPUs (Intel Xeon).", "r²SCAN single point, 122 runs (spin-polarised): from 18 s (36 atoms, 10 k-points) to 2.5 min (60 atoms, 3×3×3 k-mesh) on 16 vCPUs (AMD EPYC), summing to 2.0 h.", "PBEsol+U single point, 5 runs (12 atoms, spin-polarised): from 7 s (36 k-points, light settings) to 21 s (240 k-points) on 4 vCPUs (AMD EPYC), summing to 55 s.", "PBEsol+U search for the lowest filling of the orbitals, 2 runs (12 atoms, 18 k-points, spin-polarised, light settings): 5 to 34 s each on 4 vCPUs (AMD EPYC).", "PBEsol+U relaxation (12 atoms, 60 k-points, spin-polarised, 6 steps): 10 s on 16 vCPUs (AMD EPYC).", "PBEsol+U single point with band energies, 3 runs (12 atoms, 240 k-points, spin-polarised): from 9 s (bands at 30 k-points) to 14 s (bands at 137 k-points) on 16 vCPUs (AMD EPYC), summing to 33 s.", "PBEsol+U DFPT permittivity and Born charges with their ground state (12 atoms, 150 k-points, further k-points of its own for the field's response, spin-polarised): 90 s on 16 vCPUs (AMD EPYC).", "phono3py and FourPhonon, phonon Boltzmann transport with three-phonon scattering and randomly sampled four-phonon processes, after a fit of force constants to given forces (6 atoms, 1,989 three-phonon q-points): 5.1 min on 16 vCPUs (AMD EPYC).", "Together these used 34 vCPU-hours."]}}